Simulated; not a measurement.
{"formula": "BaCaMgSbP", "space_group": "Cmc2_1", "property": "self-trapping of a carrier as a small polaron", "of": {"carrier": "electron"}, "method": {"name": "r²SCAN+rVV10 supercell at one k-point, searched from several distortions in PBEsol, with the carrier's self-interaction avoided by taking its energy from an orbital of the distorted, neutral cell and its forces from a run with a twentieth of it", "program": "VASP 6.6.1, with our DFT code for the permittivities", "known_error": "In 34 cases in oxides and halides, of which only three were free holes, it agreed with measurement on whether a carrier traps itself."}, "notes": ["A starting distortion around a single atom was calculated for Ba and Ca, and for no other element.", "Only a few of the crystal's bonds and sites were distorted, so a trap elsewhere isn't ruled out.", "The values leave out spin–orbit coupling.", "The remaining notes are on the crystal's structure and ground state.", "Without spin–orbit coupling, a narrow gap in r²SCAN+rVV10 of a compound of Sb, Te, Hg or Tl can be too wide as well as too narrow."], "structure": {"cell": {"a": 4.514, "b": 17.364, "c": 7.668}, "sites": [["Ba", "4a", 0, 0.2166, 0], ["Ca", "4a", 0, 0.0333, 0.3654], ["Mg", "4a", 0, 0.4073, 0.1951], ["Sb", "4a", 0, 0.4344, 0.5741], ["P", "4a", 0, 0.1574, 0.6087]], "relaxed_in": "r²SCAN+rVV10", "starting_structure": "a calculated one from the Open Quantum Materials Database"}, "values": {"trapping_energy_eV": 0.0}, "ground_state": {"method": "r²SCAN+rVV10", "program": "our DFT code", "energy_above_hull_meV_per_atom": 21, "magnetic_order": "none"}, "notes_on_the_results": {"notes": ["The supercell has 50 atoms, and its images lie 11.8 Å apart. In that cell, at one mean-value k-point, away from Γ, VASP relaxed two starting distortions with PBEsol, in which none bound the electron, and then the likeliest of them with r²SCAN+rVV10. In r²SCAN+rVV10, at that k-point, the undistorted cell's lowest empty orbital is 52% on Ba, 19% on Ca, 10% on Sb, 10% on P and 10% on Mg, counting only what lies within spheres about the atoms, which would miss much of it if it is s-like.", "No self-trapped electron was found. From the likeliest starting structure it spread too far to count as localised in both functionals, even when the forces that it exerts on the atoms were artificially increased. So the trapping energy is given as 0. A large polaron, wider than the cell, isn't ruled out."]}, "run_times": {"this_property": ["Our DFT code, r²SCAN single point, 2 runs (10 atoms): 9 s (36 k-points) and 18 s (160 k-points) on 4 vCPUs (AMD EPYC).", "Our DFT code, r²SCAN single point with band energies, 2 runs (10 atoms, 36 k-points): 15 s (bands at 17 k-points) and 26 s (bands at 62 k-points) on 4 vCPUs (AMD EPYC).", "Our DFT code, r²SCAN DFPT Γ-point phonons, permittivity and Born charges with their ground state (10 atoms, 80 k-points, 270-point k-mesh for the density and further k-points of its own for the field's response): 2.5 min on 16 vCPUs (Intel Xeon)."]}}